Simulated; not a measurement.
{"formula": "SrPoS3", "space_group": "Pna2_1", "property": "relaxed structure and formation energy", "method": {"name": "r²SCAN+rVV10", "program": "our DFT code", "known_error": "On compounds with a large volume per atom in our tests, it missed measured formation enthalpies by 0.06 eV per atom and volumes by 1.7% on average."}, "notes": ["A learned potential took the relaxation's first steps, and DFT finished it. No distortion of lower symmetry was looked for, except any that an order of spins or orbitals brings, so the crystal may be unstable against one.", "The values with spin–orbit coupling rest on a further run, with no atom moved. All the others leave it out. In our tests on six compounds, our DFT code and VASP differed by 0.01 eV per atom on average in the coupling's effect on the formation energy.", "The hull is built from a list of measured and predicted phases of these elements, in the same method. Most of those were relaxed by a learned potential and then loosely by DFT, which in a few left the potential's cell as it was.", "Without spin–orbit coupling, which lowers free atoms of Tl, Pb, Bi and Po, the cohesive energy is too high.", "The density takes Po's mass number as 209.", "A label such as S1 counts that element's sites, in the structure's order.", "Nearly all the compounds of Po from which the hull is built are copies of like elements' compounds, so a missing competing phase is likelier than usual.", "Polonium has no stable isotope, so this crystal is radioactive.", "Its two gaps alone don't show whether spin–orbit coupling has inverted the bands.", "Without spin–orbit coupling, the gap in r²SCAN+rVV10 of a compound of Pb, Bi or Po can be far wider than the real one, as it is in PbTe and Bi₂Te₃.", "With spin–orbit coupling a gap in r²SCAN+rVV10 is usually too narrow, unless the bands are inverted, so it needn't be nearer the real one than the gap without."], "structure": {"cell": {"a": 7.6, "b": 6.948, "c": 10.098}, "sites": [["Sr", "4a", 0.0948, 0.0365, 0], ["Po", "4a", 0.0246, 0.5221, 0.2286], ["S", "4a", 0.0485, 0.3599, 0.4957], ["S", "4a", 0.1807, 0.8216, 0.3084], ["S", "4a", 0.1983, 0.827, 0.6818]], "relaxed_in": "r²SCAN+rVV10", "before_relaxation": {"source": "a guess, made by putting other elements into another crystal's structure, with its cell estimated from like compounds, by learned potentials and a fit to DFT's volumes", "space_group": "Pna2_1", "cell": {"a": 7.739, "b": 7.049, "c": 10.182}, "sites": [["Sr", "4a", 0.1005, 0.0416, 0], ["Po", "4a", 0.0302, 0.5319, 0.2192], ["S", "4a", 0.0529, 0.3487, 0.4951], ["S", "4a", 0.1761, 0.8205, 0.3086], ["S", "4a", 0.2029, 0.8373, 0.6764]]}}, "values": {"formation_energy_eV_per_atom": -1.03, "energy_above_hull_meV_per_atom": 0, "cohesive_energy_eV_per_atom": 3.75, "band_gap_eV": 1.03, "gap_is_direct": true, "least_direct_gap_eV": 1.03, "density_g_per_cm3": 4.89, "volume_Å3_per_atom": 26.66, "magnetic_order": "none", "formation_energy_with_spin_orbit_eV_per_atom": -0.951, "band_gap_with_spin_orbit_eV": 0.45, "least_direct_gap_with_spin_orbit_eV": 0.45, "dimensions_of_bonding": 3, "is_polar": true, "nearest_neighbours_Å": {"Po–S": 2.53, "Sr–S": 2.96}, "neighbours": {"Sr": "8 S at 2.96 to 3.61 Å [1 more S at 4.33 Å]", "Po": "6 S (3 at 2.53 to 2.55 and 3 at 2.93 to 3.00 Å) [PoS₆ octahedron, uneven bonds, angles 81 to 100°]", "S1": "2 Po at 2.55 and 2.93 Å and 2 Sr at 2.96 and 2.98 Å", "S2": "2 Po at 2.53 and 2.94 Å and 3 Sr (1 at 3.02, 1 at 3.25 and 1 at 3.51 Å)", "S3": "2 Po at 2.55 and 3.00 Å and 3 Sr (1 at 3.04, 1 at 3.15 and 1 at 3.61 Å)"}, "shortest_distances_of_other_pairs_Å": {"Sr–Po": 3.99}, "lowest_mixture_of_other_formulas": [{"formula": "SrS", "space_group": "Fm-3m", "share_of_atoms": 0.4, "formation_energy_eV_per_atom": -2.489, "structure_is_from": "the Materials Project"}, {"formula": "S", "share_of_atoms": 0.4}, {"formula": "Po", "space_group": "P3_221", "share_of_atoms": 0.2, "formation_energy_eV_per_atom": -0.024, "lies_below_the_elements_reference": true, "structure_is_by_analogy": true}], "energy_above_that_mixture_meV_per_atom": -30}, "notes_on_the_results": {"notes": ["Through its 8 S, Sr shares faces with 2 Po, edges with 4 Sr and 4 Po, and corners with 6 Sr and 2 Po. Through its 6 S, Po shares faces with 2 Sr, edges with 4 Sr, and corners with 2 Sr and 6 Po (Po–S–Po 129 to 150°).", "The formation energy is relative to fcc Sr (ferromagnetic in r²SCAN+rVV10, unlike the real metal; the moments lower that metal by about 8 meV per Sr atom), simple cubic Po and orthorhombic S₈.", "Another structure of this formula, one built by analogy with a form of BaTeS₃, in space group Pnma, lies 47 meV per atom above the crystal.", "The relaxed crystal is itself among the listed phases, one built by analogy with a form of SrTeS₃.", "No moments survive from a start with parallel spins.", "The band gap is direct, at Γ."]}, "run_times": {"relaxation_and_ground_state": ["The learned potential PET-MAD, first guess at the structure, which DFT may not use (20 atoms): 9 s on 4 vCPUs (AMD EPYC).", "Our DFT code, r²SCAN+rVV10 single point, 2 runs (20 atoms): 21 s (24 k-points, spin-polarised) and 31 s (72 k-points) on 16 vCPUs.", "Our DFT code, r²SCAN+rVV10 single point (20 atoms, 18 k-points): 52 s on 4 vCPUs (Intel Xeon).", "Our DFT code, r²SCAN+rVV10 relaxation (20 atoms, 24 k-points, 12 steps): 5.9 min on 16 vCPUs (Intel Xeon).", "Our DFT code, r²SCAN+rVV10 single point with band energies (20 atoms, 24 k-points, bands at 42 k-points): 60 s on 16 vCPUs (Intel Xeon).", "Our DFT code, r²SCAN+rVV10 single point with band energies (20 atoms, 24 k-points, bands at 4 k-points): 1.7 min on 4 vCPUs (Intel Xeon).", "Our DFT code, r²SCAN+rVV10+SOC single point with band energies, 2 runs (20 atoms, 18 k-points): 4.4 min (bands at 12 k-points) and 11 min (with a search for the band edges over many further k-points) on 16 vCPUs.", "Together these used 6.4 vCPU-hours."]}}